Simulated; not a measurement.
{"formula": "La5Ru2Au2", "space_group": "Cmce", "property": "Mössbauer parameters", "of": {"nucleus": "99Ru"}, "method": {"name": "r²SCAN", "program": "dft", "known_error": "In our tests its isomer shifts missed 11 measured ones by 0.06 mm/s on average, of a range of 1.9."}, "notes": ["The parameters are for atoms at rest. Velocities are for the γ ray of 89.4 keV. The coupling is eQVzz, for the excited level's tabulated quadrupole moment Q of +231 mb (Stone, IAEA, INDC(NDS)-0833, 2021).", "The isomer shift is against Ru metal, from the density at the nucleus by a straight line that is fitted to the measured shifts of 11 sites. Four of those are complex ions, which we calculated in salts of our own choice. We haven't compared this nucleus's calculated couplings with measured ones.", "Spin–orbit coupling is left out, which can move the gradients at and beside Au. In our tests it moved some heavy elements' by next to nothing, and Bi's in Bi₂Se₃ by over half."], "structure": {"cell": {"a": 15.43, "b": 7.943, "c": 7.866}, "sites": [["La", "4a", 0, 0, 0], ["La", "16g", 0.1251, 0.1727, 0.3304], ["Ru", "8f", 0, 0.1422, 0.6409], ["Au", "8d", 0.2111, 0, 0]], "relaxed_in": "r²SCAN", "starting_structure": "a calculated one from the Alexandria database"}, "values": {"sites": {"Ru": {"isomer_shift_mm_per_s": 0.13, "quadrupole_coupling_mm_per_s": -0.32, "Vzz_1e21_V_per_m2": -4.07, "asymmetry": 0.62, "Vzz_axis": "towards a neighbouring Ru"}}}, "ground_state": {"method": "r²SCAN", "program": "dft", "energy_above_hull_meV_per_atom": 30, "magnetic_order": "none"}, "notes_on_the_results": {"notes": ["By Löwdin's projections, Ru's d orbitals hold 7.56 electrons, and dxy + dx²−y² − (dxz + dyz)/2 − dz² is +0.07, with z along the axis of Vzz. These counts move charge from anions to cations, so they compare only between sites with like neighbours, and to about 0.03 electron. A positive imbalance makes Vzz more positive, but uneven p orbitals, which aren't counted, often outweigh it."]}, "run_times": {"this_property": ["r²SCAN single point with electric field gradients, 2 runs (18 atoms): 13 s (200 k-points) and 19 s (448 k-points) on 16 vCPUs (AMD EPYC).", "r²SCAN single point (18 atoms, 200 k-points): 24 s on 16 vCPUs (AMD EPYC).", "Together these used 15 vCPU-minutes."]}}